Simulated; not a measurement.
{"formula": "NaLa2AgSe4", "space_group": "P2/m", "property": "orbital make-up of the electronic states", "method": {"name": "r²SCAN+rVV10, with Löwdin's projections of the states", "program": "our DFT code", "known_error": "In our tests on 61 crystals, our DFT code and VASP agreed within 0.05 eV on a centre and 1 point on a share nine times in ten, but another choice of orbitals often changes a share by 10 to 60% of itself, and typically moves a centre by 0.1 eV, or by 0.3 for an early metal's d and 0.7 for a metal's p."}, "notes": ["Our DFT code projects the states on free atoms' orbitals, made orthogonal by Löwdin's method, and our own script averages over energy, so counts and shares are approximate.", "A shell's centre is the mean energy of the middle 80% of its filled states, over all its element's atoms, and its marks are the means around their 10% and 90% points. Its count includes its share of the bonds, so a formally empty shell has one too.", "Energies are from the valence-band top, and states are counted down to −12 eV, or −17 for La 5d and Se 4p. A shell may have gaps between its marks, so its centre is a mean and needn't be a level. Weight in a distant band can pull a mark far out, and the centre too.", "The shares of the highest filled and the lowest empty state are means over any states that are degenerate with them. Those within 0.3 eV can differ, since a flatter band nearby can outweigh that state.", "The rest of the states lies in shells that aren't named, such as most elements' outer s, or in no orbital, as between the atoms. Most metals' empty p shells aren't projected on, so their neighbours' counts and shares take in part of that weight.", "The d shell of La is wide enough to take in part of the neighbours' states, so its weight in the filled states can be too high.", "The f shell of La is empty in the free atom, so its count is mixed in from other states, and its weight in the filled states depends much on the projection.", "r²SCAN puts the empty f levels of La too low, so their share of the lowest empty states can be too high.", "These states are calculated without spin–orbit coupling, which would split Se 4p.", "The remaining notes are on the crystal's structure and ground state.", "r²SCAN+rVV10 puts Cu's and Ag's filled d levels too high, so such a compound's gap is typically 0.6 to 1.1 eV too narrow, and can close."], "structure": {"cell": {"a": 6.992, "b": 4.355, "c": 7.549, "beta": 111.56}, "sites": [["Na", "1a", 0, 0, 0], ["Ag", "1f", 0, 0.5, 0.5], ["La", "1e", 0.5, 0.5, 0], ["La", "1g", 0.5, 0, 0.5], ["Se", "2m", 0.245, 0, 0.7455], ["Se", "2n", 0.2503, 0.5, 0.2492]], "relaxed_in": "r²SCAN+rVV10", "starting_structure": "a calculated one from the Alexandria database"}, "values": {"filled_shells": {"Ag 4d": {"electrons_per_atom": 9.9, "centre_eV": -2.86, "lower_mark_eV": -3.4, "upper_mark_eV": -1.3}, "La 5d": {"electrons_per_atom": 1.8, "centre_eV": null, "lower_mark_eV": null, "upper_mark_eV": -1.0}, "La 4f": {"electrons_per_atom": 0.2, "centre_eV": -1.18, "lower_mark_eV": -3.8, "upper_mark_eV": -0.3}, "Se 4p": {"electrons_per_atom": 4.8, "centre_eV": -1.88, "lower_mark_eV": -3.4, "upper_mark_eV": -0.6}}, "shares_within_0.3_eV_of_the_valence_band_top_percent": {"Se 4p": 72, "Ag 4d": 18, "La 4f": 4, "La 5d": 3, "the rest": 3}, "shares_within_0.3_eV_of_the_conduction_band_bottom_percent": {"La 5d": 76, "Se 4p": 9, "La 4f": 5, "Ag 4d": 1, "the rest": 8}, "shares_of_the_highest_filled_state_percent": {"Se 4p": 74, "Ag 4d": 17, "La 4f": 5, "La 5d": 1, "the rest": 3}, "shares_of_the_lowest_empty_state_percent": {"La 5d": 81, "Se 4p": 7, "Ag 4d": 2, "the rest": 9}}, "ground_state": {"method": "r²SCAN+rVV10", "program": "our DFT code", "energy_above_hull_meV_per_atom": 56, "magnetic_order": "none"}, "notes_on_the_results": {"notes": ["Part of La 5d lies far down, among the s bands, which pull its lower mark down to −11.0 eV, and can pull its centre too, which comes out at −3.01 eV, so neither is given as a value."]}, "run_times": {"this_property": ["Our DFT code, r²SCAN+rVV10 single point with density of states (8 atoms, 96 k-points, 936-point k-mesh for the density of states): 54 s on 16 vCPUs (Intel Xeon)."]}}